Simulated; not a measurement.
{"formula": "CsMgPO4", "space_group": "Pnma", "property": "elastic stiffness", "method": {"name": "r²SCAN, from the stresses under small strains with the atoms relaxed, at 0 K", "program": "dft", "known_error": "In our tests of r²SCAN on semiconductors and insulators without moments, the bulk modulus was typically 6% from the measured one (167 crystals), and the shear modulus 4%, mostly too high (57)."}, "notes": ["The remaining notes are on the crystal's structure and ground state.", "The gap in r²SCAN is typically 20 to 30% too narrow, by our tests."], "caution": "Some of these results are doubtful; see the notes after them.", "values": {"bulk_modulus_GPa": null, "shear_modulus_GPa": null, "young_modulus_GPa": null, "poisson_ratio": null, "elastically_stable": null, "elastic_constants_GPa": null, "density_g_per_cm3": 3.49}, "structure": {"cell": {"a": 8.836, "b": 5.553, "c": 9.781}, "sites": [["Cs", "4c", 0.0005, 0.25, 0.2045], ["Mg", "4c", 0.1805, 0.25, 0.5816], ["P", "4c", 0.2923, 0.25, 0.918], ["O", "4c", 0.2366, 0.25, 0.7697], ["O", "4c", 0.4652, 0.25, 0.9213], ["O", "8d", 0.2306, 0.0247, 0.9915]], "relaxed_in": "r²SCAN", "starting_structure": "a measured one from the Crystallography Open Database"}, "ground_state": {"method": "r²SCAN", "program": "dft", "energy_above_hull_meV_per_atom": 0, "magnetic_order": "none"}, "notes_on_the_results": {"notes": ["A strain of about 1% moves atoms by up to 0.28 Å, too far for the stresses to be taken as linear in it, so there are no reliable elastic constants. The crystal is very soft along that motion, or unstable. Atoms of the site O1, counting that element's sites in the structure's order, move furthest, one of them roughly along b, under the strain ε₁ = +1%, ε₄ = +1.5% (x along a and y in the plane of a and b).", "A linear fit to the stresses all the same gives, in GPa, C₁₁ = 39.8, C₁₂ = 23.6, C₁₃ = 21.4, C₂₂ = 102, C₂₃ = 53.7, C₃₃ = 112, C₄₄ = 8.5, C₅₅ = 24.2, C₆₆ = 14.2 (atoms relaxed under strains of about 1%, x along a and y in the plane of a and b). Hill's mean of those gives a bulk modulus of 43.0 GPa and a shear modulus of 17.6 GPa. These numbers may be far off, and don't count as results."]}, "run_times": {"this_property": ["r²SCAN relaxation in a fixed cell for the elastic constants, 5 runs (28 atoms, 54 k-points): from 70 s (8 steps) to 2.6 min (6 steps) on 4 vCPUs, summing to 9.2 min.", "r²SCAN relaxation in a fixed cell for the elastic constants (28 atoms, 54 k-points, 9 steps): 32 s on 16 vCPUs (AMD EPYC).", "Together these used 45 vCPU-minutes."]}}